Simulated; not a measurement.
{"formula": "Cu3Co9O16", "space_group": "C222", "property": "electric field gradients and quadrupole couplings", "method": {"name": "r²SCAN+U (U = 3 eV on Cu and 2.3 eV on Co)", "program": "dft", "known_error": "In our tests on 74 crystals, none a known magnet or with a U, 83 quadrupole couplings lay typically 10% from the measured ones, but small ones can be far off, and in four salts with nearly degenerate d orbitals Fe's Mössbauer splittings were mostly 1.6 to 3 times too large."}, "notes": ["The gradients are for atoms at rest. Vzz is the tensor's principal value of largest size. A coupling is the size of eQVzz/h, for the isotope's tabulated quadrupole moment Q (Stone, IAEA, INDC(NDS)-0833, 2021). A site's number counts its element's sites in the structure's order.", "The remaining notes are on the crystal's structure and ground state.", "In our tests on ten oxides and oxychlorides of divalent Cu, the gap in r²SCAN with a U missed measured ones by 0.4 eV on average, and was from 1.0 too narrow to 0.4 too wide.", "r²SCAN+U can choose the wrong magnetic order, or give one to a crystal that really has none.", "Where Cu is beyond divalent, the gap and the moments can be false: r²SCAN with a U gave both to LaCuO₃, whose films are paramagnetic metals (Wang et al., arXiv:2504.07369, 2025)."], "caution": "Some of these results are doubtful; see the notes after them.", "structure": {"cell": {"a": 7.644, "b": 8.253, "c": 8.254}, "sites": [["Cu", "2a", 0, 0, 0], ["Cu", "4k", 0.25, 0.25, 0.7501], ["Co", "2c", 0.5, 0, 0.5], ["Co", "8l", 0.1256, 0.3754, 0.125], ["Co", "8l", 0.1242, 0.1256, 0.3747], ["O", "8l", 0.1235, 0.3942, 0.8942], ["O", "8l", 0.1244, 0.1057, 0.6057], ["O", "8l", 0.1302, 0.3575, 0.3568], ["O", "8l", 0.1257, 0.1447, 0.1441]], "relaxed_in": "r²SCAN+U (U = 3 eV on Cu and 2.3 eV on Co)", "starting_structure": "a calculated one from the Materials Project"}, "values": {"sites": {"Cu1": {"Vzz_1e21_V_per_m2": -21.3, "asymmetry": 0.07, "Vzz_axis": "at 61° to its shortest bond (to O)", "isotope": "63Cu", "quadrupole_coupling_size_MHz": 114, "highest_NQR_line_MHz": 56.8}, "Cu2": {"Vzz_1e21_V_per_m2": -21.2, "asymmetry": 0.04, "isotope": "63Cu", "quadrupole_coupling_size_MHz": 113, "highest_NQR_line_MHz": 56.5}, "Co1": {"Vzz_1e21_V_per_m2": 3.97, "asymmetry": 0.07, "isotope": "59Co", "quadrupole_coupling_size_MHz": 40.3, "highest_NQR_line_MHz": 8.63}, "Co2": {"Vzz_1e21_V_per_m2": -1.38, "asymmetry": 0.86, "isotope": "59Co", "quadrupole_coupling_size_MHz": 14.0, "highest_NQR_line_MHz": 2.77}, "Co3": {"Vzz_1e21_V_per_m2": 1.4, "asymmetry": 0.45, "isotope": "59Co", "quadrupole_coupling_size_MHz": 14.2, "highest_NQR_line_MHz": 2.98}, "O1": {"Vzz_1e21_V_per_m2": 1.48, "asymmetry": 0.8, "isotope": "17O", "quadrupole_coupling_size_MHz": 0.919, "highest_NQR_line_MHz": 0.251}, "O2": {"Vzz_1e21_V_per_m2": 1.69, "asymmetry": 0.95, "isotope": "17O", "quadrupole_coupling_size_MHz": 1.05, "highest_NQR_line_MHz": 0.279}, "O3": {"Vzz_1e21_V_per_m2": 0.66, "asymmetry": 0.99, "isotope": "17O", "quadrupole_coupling_size_MHz": 0.408, "highest_NQR_line_MHz": 0.108}, "O4": {"Vzz_1e21_V_per_m2": 1.51, "asymmetry": 0.75, "isotope": "17O", "quadrupole_coupling_size_MHz": 0.933, "highest_NQR_line_MHz": 0.257}}}, "ground_state": {"method": "r²SCAN+U", "program": "dft", "energy_above_hull_meV_per_atom": 5, "magnetic_order": "antiferromagnetic"}, "notes_on_the_results": {"notes": ["By Löwdin's projections, Cu1's d orbitals hold 9.26 electrons, and dxy + dx²−y² − (dxz + dyz)/2 − dz² is −0.65, with z along the axis of Vzz; Cu2's d orbitals hold 9.27 electrons, and dxy + dx²−y² − (dxz + dyz)/2 − dz² is −0.65, with z along the axis of Vzz. These counts move charge from anions to cations, so they compare only between sites with like neighbours, and to about 0.03 electron. A positive imbalance makes Vzz more positive, but uneven p orbitals, which aren't counted, often outweigh it.", "The gradients are those of the magnetic state, whose order, uneven filling of the orbitals or slight distortion can give a site a gradient or an asymmetry that the structure's symmetry forbids. Where it makes a site's atoms differ, the largest is given. Vzz runs from −1.38 to +1.14 at Co2, from −1.23 to +1.40 at Co3, from −1.20 to +1.48 at O1, from −1.48 to +1.69 at O2, from −0.54 to +0.66 at O3 and from −1.16 to +1.51 at O4. An NQR line leaves out the hyperfine field of that order, which would split it.", "Where the asymmetry is near 1, Vzz's sign and axis say little.", "The remaining notes are on the crystal's structure and ground state.", "In its magnetic order, a distortion shifts atoms by up to 0.01 Å, which is averaged out in the structure that is given.", "The electrons with a U may settle in several states, and this is the lowest that a search found in this cell."]}, "run_times": {"this_property": ["r²SCAN+U single point with electric field gradients (56 atoms, 84 k-points, spin-polarised): 25 min on 16 vCPUs (AMD EPYC).", "r²SCAN+U single point (56 atoms, 84 k-points, spin-polarised): 29 min on 16 vCPUs (AMD EPYC).", "Together these used 15 vCPU-hours."]}}